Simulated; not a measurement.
{"formula": "Cu2GaBS4", "space_group": "I-4", "property": "point defect", "of": {"defect": "Cu vacancy", "site": ["Cu", "2c", 0, 0.5, 0.25]}, "method": {"name": "DD-RSH-CAM supercell at one k-point, with the atoms held where r²SCAN left them after a search in PBEsol, and corrected for its size", "program": "VASP 6.6.1, with our DFT code for the band gap and the permittivities, and pydefect 0.10.1 for the correction", "known_error": "This sort of defect wasn't checked systematically, but donors' levels deeper than 0.1 eV were 0.4 eV from measured ones on average, and anion vacancies' 0.2 eV."}, "notes": ["The remaining notes are on the crystal's structure and ground state.", "r²SCAN puts Cu's and Ag's filled d levels too high, so such a compound's gap is typically 0.6 to 1.1 eV too narrow, and can close."], "structure": {"cell": {"a": 5.138, "c": 9.851}, "sites": [["Cu", "2a", 0, 0, 0], ["Cu", "2c", 0, 0.5, 0.25], ["Ga", "2b", 0, 0, 0.5], ["B", "2d", 0, 0.5, 0.75], ["S", "8g", 0.2185, 0.2778, 0.8627]], "relaxed_in": "r²SCAN", "starting_structure": "a calculated one from the Open Quantum Materials Database"}, "values": {"host_band_gap_eV": 3.54, "stable_charges": [0, -1], "transition_levels": [{"charges": "0/-1", "above_valence_band_eV": 0.82, "below_conduction_band_eV": 2.71}]}, "ground_state": {"method": "r²SCAN", "program": "our DFT code", "energy_above_hull_meV_per_atom": 9, "magnetic_order": "none"}, "notes_on_the_results": {"notes": ["Charges from +1 to −1 were calculated, in a supercell of 48 atoms whose images lie 9.5 Å apart. There, at one mean-value k-point, away from Γ, VASP relaxed seven defect structures with PBEsol, and then, with r²SCAN, the best at each charge that the defect held. A relaxation stops, often at its first step in the second functional, once it is predicted to gain under 4 meV more in the first or 8 meV in the second, and that gain is counted. One that runs out of steps may have up to 50 meV left. The size correction (after Kumagai and Oba) uses a static permittivity of 9.4 to 9.7 by axis. Of two sites it is on the one that is lowest at a charge of −1, by 0.11 eV in PBEsol. Its other charges were started only there, and on another site its levels may differ.", "VASP then ran DD-RSH-CAM on two of the defect's structures and on the perfect cell, with the atoms held. Those are the states that were stable in r²SCAN or might become so, and the hybrid hasn't tested any other charge. The valence-band top is the perfect cell's highest level, moved by r²SCAN's step from its k-point to the true top, and the gap of 3.5 eV is DD-RSH-CAM's by our DFT code. DD-RSH-CAM's share of exact exchange falls from 100% at short range to 13% at long range, which is the inverse of the crystal's electronic permittivity, and is half way between at 0.4 Å. In our tests DD-RSH-CAM gives Cu₂O its measured gap, but makes those of CuCl, CuBr and CuI 0.5 to 0.8 eV too wide.", "As the Fermi level rises through the gap, the defect's charge goes from 0 to −1. (0/−1) lies 0.82 eV above the valence-band top and 2.71 eV below the conduction-band bottom. No positive state was found to be stable in the gap.", "Counting from the valence-band top, the study from r²SCAN's energies, in HSE06's gap of 3.1 eV, has (0/−1) shallow, about 0.17 eV from the valence-band top by a hydrogen-like model.", "At a charge of −1, its 4 nearest S (at first 2.32 Å away) move by under 0.05 Å on average. At a charge of 0, with one unpaired electron and 81% of the atoms' spin on one Cu, its 4 nearest S (at first 2.32 Å away) move about 0.05 Å inwards."]}, "run_times": {"this_property": ["Our DFT code, r²SCAN DFPT permittivity and Born charges with their ground state (8 atoms, 128 k-points, further k-points of its own for the field's response): 11 s on 16 vCPUs (AMD EPYC).", "Our DFT code, RPA@r²SCAN dielectric matrix at one q-point with its ground state (8 atoms, 9 k-points, 1,167 empty bands, 150 eV screening cutoff): 26 s on 16 vCPUs (AMD EPYC).", "Our DFT code, DD-RSH-CAM single point (8 atoms, 75 k-points): 32 s on 16 vCPUs (AMD EPYC).", "Our DFT code, DD-RSH-CAM's screened stand-in single point with band energies (8 atoms, 75 k-points, bands at 5 k-points): 57 s on 16 vCPUs (AMD EPYC).", "Our DFT code, r²SCAN single point (8 atoms, 75 k-points): 9 s on 4 vCPUs (AMD EPYC).", "Our DFT code, HSE06 single point with band energies (8 atoms, 75 k-points, bands at 5 k-points): 46 s on 16 vCPUs (AMD EPYC).", "Our DFT code, r²SCAN single point with band energies (8 atoms, 128 k-points, bands at 4 k-points): 9 s on 4 vCPUs (AMD EPYC).", "Our DFT code, r²SCAN DFPT Γ-point phonons, permittivity and Born charges with their ground state (8 atoms, 128 k-points, further k-points of its own for the field's response): 21 s on 16 vCPUs (AMD EPYC).", "pydefect, finite-size charge corrections, 7 runs: 2 to 3 s each on 4 vCPUs (AMD EPYC), summing to 19 s.", "Its runs, timed or not, include those on the perfect crystal, and the semilocal search for the defect's structures."]}}